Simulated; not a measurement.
{"formula": "Cu2InAlTe4", "space_group": "I-4", "property": "point defect", "of": {"defect": "Cu vacancy", "site": ["Cu", "2c", 0, 0.5, 0.25]}, "method": {"name": "DD-RSH-CAM supercell at one k-point, with the atoms held where r²SCAN+rVV10 left them after a search in PBEsol, and corrected for its size", "program": "VASP 6.6.1, with our DFT code for the band gap and the permittivities, and pydefect 0.10.1 for the correction", "known_error": "This sort of defect wasn't checked systematically, but donors' levels deeper than 0.1 eV were 0.4 eV from measured ones on average, and anion vacancies' 0.2 eV."}, "notes": ["Charges from +1 to −1 were calculated, in a supercell of 48 atoms whose images lie 11.4 Å apart. There, at one mean-value k-point, away from Γ, VASP relaxed seven defect structures with PBEsol, and then, with r²SCAN+rVV10, the best at each charge that the defect held. A relaxation stops, often at its first step in the second functional, once it is predicted to gain under 4 meV more in the first or 8 meV in the second, and that gain is counted. One that runs out of steps may have up to 50 meV left. The size correction (after Kumagai and Oba) uses a static permittivity of 11.6 to 11.9 by axis. Of two sites it is on the one that is lowest at a charge of −1, by 0.01 eV in PBEsol. Its other charges were started only there, and on another site its levels may differ.", "A shallow level's depth isn't the hybrid's own, since the model takes its mass and permittivity from the study in r²SCAN.", "The remaining notes are on the crystal's structure and ground state.", "r²SCAN+rVV10 puts Cu's and Ag's filled d levels too high, so such a compound's gap is typically 0.6 to 1.1 eV too narrow, and can close.", "With spin–orbit coupling a gap in r²SCAN+rVV10 is usually too narrow, so it needn't be nearer the real one than the gap without."], "caution": "Some of these results are doubtful; see the notes after them.", "structure": {"cell": {"a": 6.106, "c": 12.182}, "sites": [["Cu", "2a", 0, 0, 0], ["Cu", "2c", 0, 0.5, 0.25], ["In", "2b", 0, 0, 0.5], ["Al", "2d", 0, 0.5, 0.75], ["Te", "8g", 0.2286, 0.2372, 0.1303]], "relaxed_in": "r²SCAN+rVV10", "starting_structure": "a calculated one, made by putting other elements into a structure from the Materials Project or the Crystallography Open Database and relaxing it with the learned potential PET-OMat"}, "values": {"host_band_gap_eV": 1.91, "stable_charges": [0, -1], "transition_levels": [{"charges": "0/-1", "above_valence_band_eV": 0.05, "below_conduction_band_eV": 1.85, "kind": "shallow acceptor"}]}, "ground_state": {"method": "r²SCAN+rVV10", "program": "our DFT code", "energy_above_hull_meV_per_atom": 2, "magnetic_order": "none"}, "notes_on_the_results": {"notes": ["VASP then ran DD-RSH-CAM on two of the defect's structures and on the perfect cell, with the atoms held. Those are the states that were stable in r²SCAN or might become so, and the hybrid hasn't tested any other charge. The valence-band top is the perfect cell's highest level, moved by r²SCAN's step from its k-point to the true top, and the gap of 1.9 eV is DD-RSH-CAM's by our DFT code. These values leave out spin–orbit coupling, which narrows the ground state's gap by 0.18 eV. DD-RSH-CAM's share of exact exchange falls from 100% at short range to 10% at long range, which is the inverse of the crystal's electronic permittivity, and is half way between at 0.4 Å. In our tests DD-RSH-CAM gives Cu₂O its measured gap, but makes those of CuCl, CuBr and CuI 0.5 to 0.8 eV too wide.", "As the Fermi level rises through the gap, the defect's charge goes from 0 to −1. (0/−1) is shallow: no deeper state of its hole was found, and a hydrogen-like model with a calculated band mass of 0.51 free-electron masses binds it by roughly 0.051 eV. No positive state was found to be stable in the gap.", "Counting from the valence-band top, the study from r²SCAN+rVV10's energies, in HSE06's gap of 1.5 eV, has (0/−1) shallow, about 0.051 eV from the valence-band top by a hydrogen-like model.", "At a charge of −1, its 4 nearest Te (at first 2.58 Å away) move about 0.1 Å inwards.", "In DD-RSH-CAM some of the charge is in a band at a charge of 0, so that state is left out.", "These further numbers aren't settled. A state at a charge of 0 isn't counted, since some of the charge is in a band. If it is counted, then by DD-RSH-CAM's own states, at 0 and −1, (0/−1) lies 0.17 eV above the valence-band top. The energy of so spread a hole depends on the cell. At its one k-point, the perfect crystal's highest filled level lies 0.12 eV below the valence-band top, and the hole gains up to 0.17 eV by exchange with itself."]}, "run_times": {"this_property": ["Our DFT code, r²SCAN DFPT permittivity and Born charges with their ground state (8 atoms, 5×5×5 k-mesh, 7×7×7 k-mesh for the density and further k-points of its own for the field's response): 54 s on 16 vCPUs (AMD EPYC).", "Our DFT code, RPA@r²SCAN dielectric matrix at one q-point with its ground state (8 atoms, 4 k-points, 947 empty bands, 150 eV screening cutoff): 22 s on 16 vCPUs (AMD EPYC).", "Our DFT code, DD-RSH-CAM single point (8 atoms, 75 k-points): 74 s on 16 vCPUs (AMD EPYC).", "Our DFT code, DD-RSH-CAM's screened stand-in single point with band energies (8 atoms, 75 k-points, bands at 2 k-points): 1.7 min on 16 vCPUs (AMD EPYC).", "Our DFT code, r²SCAN single point, 2 runs (8 atoms): 8 s (4×4×4 k-mesh) and 15 s (200 k-points) on 4 vCPUs (AMD EPYC).", "Our DFT code, r²SCAN single point with band energies, 3 runs (8 atoms): from 12 s (4×4×4 k-mesh, bands at 23 k-points) to 22 s (4×4×4 k-mesh, bands at 62 k-points) on 4 vCPUs (AMD EPYC), summing to 46 s.", "Our DFT code, HSE06 single point with band energies (8 atoms, 75 k-points, bands at 2 k-points): 67 s on 16 vCPUs (AMD EPYC).", "Our DFT code, r²SCAN DFPT Γ-point phonons, permittivity and Born charges with their ground state (8 atoms, 5×5×5 k-mesh, 7×7×7 k-mesh for the density and further k-points of its own for the field's response): 89 s on 16 vCPUs (AMD EPYC).", "pydefect, finite-size charge corrections, 7 runs: 2 s each on 4 vCPUs, summing to 14 s.", "Its runs, timed or not, include those on the perfect crystal, and the semilocal search for the defect's structures."]}}